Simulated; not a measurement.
{"formula": "Li2Mg2P3O9N", "space_group": "P2_13", "property": "point defect", "of": {"defect": "C on O's site", "site": ["O", "12b", -0.005, 0.6342, 0.1019]}, "method": {"name": "HSE06 supercell at one k-point, with the atoms held where r²SCAN left them after a search in PBEsol, and corrected for its size", "program": "VASP 6.6.1, with our DFT code for the band gap and the permittivities, and pydefect 0.10.1 for the correction"}, "notes": ["Charges from +2 to −4 were calculated, in a supercell of 68 atoms whose images lie 9.1 Å apart. There, at one mean-value k-point, away from Γ, VASP relaxed 28 defect structures with PBEsol, and then, with r²SCAN, the best at each charge that the defect held. A relaxation stops, often at its first step in the second functional, once it is predicted to gain under 4 meV more in the first or 8 meV in the second, and that gain is counted. One that runs out of steps may have up to 50 meV left. The size correction (after Kumagai and Oba) uses a static permittivity of 6.3. Of three sites it is on the one that is lowest at a charge of −2, by 0.14 and 0.49 eV in PBEsol. Its other charges were started only there, and on another site its levels may differ.", "The remaining notes are on the crystal's structure and ground state.", "The gap in r²SCAN is typically 20 to 30% too narrow, by our tests."], "caution": "Some of these results are doubtful; see the notes after them.", "values": {"host_band_gap_eV": 7.46, "stable_charges": [2, 1, 0, -1, -2], "transition_levels": [{"charges": "+2/+1", "above_valence_band_eV": 2.43, "below_conduction_band_eV": 5.03}, {"charges": "+1/0", "above_valence_band_eV": 3.16, "below_conduction_band_eV": 4.3}, {"charges": "0/-1", "above_valence_band_eV": 4.31, "below_conduction_band_eV": 3.14}, {"charges": "-1/-2", "above_valence_band_eV": 5.24, "below_conduction_band_eV": 2.22}]}, "structure": {"cell": {"a": 9.107}, "sites": [["Li", "4a", 0.0583, 0.0583, 0.0583], ["Li", "4a", 0.8345, 0.8345, 0.8345], ["Mg", "4a", 0.4018, 0.4018, 0.4018], ["Mg", "4a", 0.5806, 0.5806, 0.5806], ["P", "12b", 0.092, 0.2665, 0.347], ["O", "12b", -0.005, 0.6342, 0.1019], ["O", "12b", 0.0094, 0.8861, 0.2099], ["O", "12b", 0.0389, 0.7999, 0.8233], ["N", "4a", 0.2025, 0.2025, 0.2025]], "relaxed_in": "r²SCAN", "starting_structure": "a calculated one from the Open Quantum Materials Database"}, "ground_state": {"method": "r²SCAN", "program": "our DFT code", "energy_above_hull_meV_per_atom": 1, "magnetic_order": "none"}, "notes_on_the_results": {"notes": ["VASP then ran HSE06 on five of the defect's structures and on the perfect cell, with the atoms held. Those are the states that were stable in r²SCAN or might become so, and the hybrid hasn't tested any other charge. The valence-band top is the perfect cell's highest level, moved by r²SCAN's step from its k-point to the true top, and the gap of 7.5 eV is HSE06's by our DFT code.", "As the Fermi level rises through the gap, the defect's charge goes from +2 to +1, then 0, then −1, then −2. (+2/+1) lies 2.43 eV above the valence-band top and 5.03 eV below the conduction-band bottom. (+1/0) lies 3.16 eV above the valence-band top and 4.30 eV below the conduction-band bottom. (0/−1) lies 4.31 eV above the valence-band top and 3.14 eV below the conduction-band bottom. (−1/−2) lies 5.24 eV above the valence-band top and 2.22 eV below the conduction-band bottom.", "Counting from the valence-band top, the study from r²SCAN's energies, in the same gap, has (+2/+1) at 2.24 eV; (+1/0) at 2.98 eV; (0/−1) at 4.35 eV; (−1/−2) at 5.27 eV.", "At a charge of −2, it has 1 P at 1.59 Å, where O had 1 P at 1.51 Å, and lies 0.5 Å off the site, and one Li atom has moved 1.0 Å towards the defect's site. At a charge of −1, with one unpaired electron and 70% of the atoms' spin on one C, it has 1 P at 1.65 Å, where O had 1 P at 1.51 Å, and lies 0.4 Å off the site, and one Li atom has moved 1.0 Å towards the defect's site. At a charge of 0, with two unpaired electrons and 77% of the atoms' spin on one C, it has 1 P at 1.70 Å, where O had 1 P at 1.51 Å. At a charge of +1, with one unpaired electron and 81% of the atoms' spin on one O, one C and one P, it has 1 O at 1.18 Å, where O had 1 P at 1.51 Å (of which 1 P is now 1.89 Å away), and lies 2.4 Å off the site, and one O atom has moved 1.2 Å off its site. At a charge of +2, it has 1 O at 1.14 Å, where O had 1 P at 1.51 Å (of which 1 P is now 2.91 Å away), and lies 2.3 Å off the site, and one P atom has moved 0.9 Å off its site.", "Each charge's spin was chosen at a k-point that splits degenerate levels, and in PBEsol unless another came close there, so a higher one may be the true one. At a charge of +1 and +2 it has moved so far that it is really an interstitial beside a vacancy. Only the nearest neighbours are listed, so longer bonds may be left out.", "HSE06 often makes so wide a gap too narrow, by a few tenths of an eV or, in the widest, by over 2 eV, so levels may lie further from one edge or both than is given, and one just inside the true gap may be missed."], "on_the_method": {"known_error": "Only two deep acceptors' levels were checked, which were 0.06 and 0.13 eV deeper than measured."}}, "run_times": {"this_property": ["Our DFT code, r²SCAN single point (68 atoms, 3×3×3 k-mesh): 12 s on 16 vCPUs (Intel Xeon).", "Our DFT code, HSE06 single point with band energies (68 atoms, 2×2×2 k-mesh, bands at 1 k-point): 4.1 min on 16 vCPUs (Intel Xeon).", "Our DFT code, r²SCAN single point with band energies (68 atoms, 32 k-points, bands at 4 k-points): 18 s on 16 vCPUs (Intel Xeon).", "Our DFT code, r²SCAN DFPT Γ-point phonons, permittivity and Born charges with their ground state (68 atoms, 3×3×3 k-mesh, further k-points of its own for the field's response): 9.4 min on 16 vCPUs (Intel Xeon).", "pydefect, finite-size charge corrections, 32 runs: 2 to 4 s each on 4 vCPUs, summing to 73 s.", "Its runs, timed or not, include those on the perfect crystal, and the semilocal search for the defect's structures."]}}